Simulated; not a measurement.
{"formula": "AlTi3N4", "space_group": "Pm-3m", "property": "orbital make-up of the electronic states", "method": {"name": "r²SCAN, with Löwdin's projections of the states", "program": "our DFT code", "known_error": "In our tests on 61 crystals, our DFT code and VASP agreed within 0.05 eV on a centre and 1 point on a share nine times in ten, but another choice of orbitals often changes a share by 10 to 60% of itself, and typically moves a centre by 0.1 eV, or by 0.3 for an early metal's d and 0.7 for a metal's p."}, "notes": ["Our DFT code projects the states on free atoms' orbitals, made orthogonal by Löwdin's method, and our own script averages over energy, so counts and shares are approximate.", "A shell's centre is the mean energy of the middle 80% of its filled states, over all its element's atoms, and its marks are the means around their 10% and 90% points. Its count includes its share of the bonds, so a formally empty shell has one too.", "What a shell has below the lowest energy that is counted, as in the 2s bands of N, O and F, is left out, so its count can be short.", "Energies are from the Fermi level, and states are counted down to −12 eV. A shell may have gaps between its marks, so its centre is a mean and needn't be a level. Weight in a distant band can pull a mark far out, and the centre too.", "Densities of states are of both spins, and are converged to about 5%, except beside narrow peaks and in dips. Those at the Fermi level are averaged over about 0.1 eV, so beside a steep edge they take in its tail.", "The rest of the states lies in shells that aren't named, such as most elements' outer s, or in no orbital, as between the atoms. Most metals' empty p shells aren't projected on, so their neighbours' counts and shares take in part of that weight."], "values": {"filled_shells": {"Al 3p": {"electrons_per_atom": 0.8, "centre_eV": -7.32, "lower_mark_eV": -8.7, "upper_mark_eV": -5.3}, "Ti 3d": {"electrons_per_atom": 2.5, "centre_eV": -4.29, "lower_mark_eV": -7.5, "upper_mark_eV": -0.4}, "N 2p": {"electrons_per_atom": 4.3, "centre_eV": -5.77, "lower_mark_eV": -7.9, "upper_mark_eV": -4.0}}, "states_at_the_fermi_level_per_eV_per_atom": 0.37, "mean_states_per_eV_per_atom_in_ranges_from_the_fermi_level": {"−1.5 to 0 eV": 0.2, "−0.3 to 0 eV": 0.31, "0 to 0.3 eV": 0.44, "0 to 1.5 eV": 0.7}, "shares_at_the_fermi_level_percent": {"Ti 3d": 86, "N 2p": 10, "the rest": 3}, "states_at_the_fermi_level_per_eV_per_atom_of_its_element": {"Al 3p": 0.002, "Ti 3d": 0.85, "N 2p": 0.077}}, "structure": {"cell": {"a": 4.201}, "sites": [["Al", "1a", 0, 0, 0], ["Ti", "3c", 0, 0.5, 0.5], ["N", "1b", 0.5, 0.5, 0.5], ["N", "3d", 0.5, 0, 0]], "relaxed_in": "r²SCAN", "starting_structure": "an ordered model of a disordered alloy, made by putting other elements into a structure from the Materials Project or the Crystallography Open Database and relaxing it with the learned potential PET-OMat"}, "ground_state": {"method": "r²SCAN", "program": "our DFT code", "energy_above_hull_meV_per_atom": 169, "magnetic_order": "none"}, "notes_on_the_results": {"notes": ["Within 1.5 eV of the Fermi level the density of states, per eV and atom and averaged over about 0.1 eV, is highest (1.17) at +1.25 eV. Within 1.5 eV of the Fermi level it is lowest (0.11) at the lower end of that range."]}, "run_times": {"this_property": ["Our DFT code, r²SCAN single point with density of states (8 atoms, 9×9×9 k-mesh, 16×16×16 k-mesh for the density of states): 10 s on 4 vCPUs (AMD EPYC)."]}}